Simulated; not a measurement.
{"formula": "Sr2PdPt2", "space_group": "C2/c", "property": "relaxed structure and formation energy", "method": {"name": "r²SCAN", "program": "our DFT code", "known_error": "On alloys and other crystals with few anions or none in our tests, it missed measured formation enthalpies by 0.05 eV per atom and volumes by 1.5% on average. Its competing phases and elements may have used any of our builds. Put on one zero, their energies agreed within 0.13 meV per atom in nine of ten, but about one magnetic run in fifty ended in another state."}, "notes": ["A learned potential took the relaxation's first steps, and DFT finished it. No distortion of lower symmetry was looked for, except any that an order of spins or orbitals brings, so the crystal may be unstable against one.", "The values with spin–orbit coupling rest on a further run, with no atom moved. All the others leave it out. In our tests on six compounds, our DFT code and VASP differed by 0.01 eV per atom on average in the coupling's effect on the formation energy.", "The hull is built from a list of measured and predicted phases of these elements, in the same method. Most of those were relaxed by a learned potential and then loosely by DFT, which in a few left the potential's cell as it was.", "In our tests the cohesive energies of 22 transition metals missed by 0.4 eV per atom on average, and a compound carries its elements' errors in proportion.", "The states at the Fermi level are averaged over about 0.1 eV.", "The formation energy is relative to fcc Sr (ferromagnetic in r²SCAN, unlike the real metal; the moments lower that metal by about 8 meV per Sr atom), fcc Pd (ferromagnetic in r²SCAN, unlike the real metal; the moments lower that metal by about 10 meV per Pd atom) and fcc Pt."], "structure": {"cell": {"a": 9.616, "b": 5.745, "c": 8.606, "beta": 103.23}, "sites": [["Sr", "8f", 0.1516, 0.1361, 0.1546], ["Pd", "4e", 0, 0.6398, 0.25], ["Pt", "8f", 0.1298, 0.368, 0.5046]], "relaxed_in": "r²SCAN", "before_relaxation": {"source": "a calculated one from the Alexandria database", "space_group": "C2/c", "cell": {"a": 9.708, "b": 5.786, "c": 8.662, "beta": 103.24}, "sites": [["Sr", "8f", 0.1515, 0.1367, 0.1544], ["Pd", "4e", 0, 0.6418, 0.25], ["Pt", "8f", 0.1304, 0.3676, 0.5043]]}}, "values": {"formation_energy_eV_per_atom": -0.796, "energy_above_hull_meV_per_atom": 56, "cohesive_energy_eV_per_atom": 4.61, "band_gap_eV": 0.0, "states_at_fermi_level_per_eV_per_atom": 0.34, "unenhanced_sommerfeld_coefficient_mJ_per_K2_per_mol_of_atoms": 0.8, "density_g_per_cm3": 9.64, "volume_Å3_per_atom": 23.14, "magnetic_order": "none", "formation_energy_with_spin_orbit_eV_per_atom": -0.761, "band_gap_with_spin_orbit_eV": 0.0, "states_at_fermi_level_with_spin_orbit_per_eV_per_atom": 0.36, "dimensions_of_bonding": 3, "is_polar": false, "nearest_neighbours_Å": {"Pd–Pt": 2.69, "Sr–Pt": 3.05}, "neighbours": {"Sr": "6 Pt at 3.05 to 3.34 Å, 4 Pd at 3.26 to 3.69 Å and 5 Sr at 3.62 to 3.83 Å", "Pd": "4 Pt (2 at 2.69 and 2 at 2.75 Å) and 8 Sr at 3.26 to 3.69 Å [distorted icosahedron]", "Pt": "2 Pd at 2.69 and 2.75 Å, 2 Pt at 2.70 and 2.91 Å and 6 Sr at 3.05 to 3.34 Å"}, "lowest_mixture_of_other_formulas": [{"formula": "Sr2Pt3", "space_group": "Cmce", "share_of_atoms": 0.5, "formation_energy_eV_per_atom": -0.945, "structure_is_from": "OQMD"}, {"formula": "SrPd2", "space_group": "Fd-3m", "share_of_atoms": 0.3, "formation_energy_eV_per_atom": -0.661, "structure_is_from": "the Materials Project"}, {"formula": "SrPt", "space_group": "P6_3/mmc", "share_of_atoms": 0.2, "formation_energy_eV_per_atom": -0.902, "structure_is_by_analogy": true}], "energy_above_that_mixture_meV_per_atom": 56}, "notes_on_the_results": {"notes": ["Another structure of this formula, one from Alexandria in space group Immm, lies 41 meV per atom below the crystal. That structure has a formation energy of −0.836 eV per atom and 23.1 Å³ per atom, and is listed with 5 atoms in its primitive cell. On its own mesh of k-points, that structure's gap is zero in r²SCAN.", "No lower state came from starting with parallel or opposed spins."]}, "run_times": {"relaxation_and_ground_state": ["The learned potential PET-MAD, first guess at the structure, which DFT may not use (10 atoms): 23 s on 4 vCPUs (AMD EPYC).", "Our DFT code, r²SCAN single point, 3 runs (10 atoms): from 12 s (48 k-points, spin-polarised) to 23 s (144 k-points, light settings) on 4 vCPUs, summing to 56 s.", "Our DFT code, r²SCAN single point, 9 runs: from 7 s (10 atoms, 144 k-points, spin-polarised, light settings) to 33 s (20 atoms, 72 k-points, spin-polarised, light settings) on 16 vCPUs, summing to 2.5 min.", "Our DFT code, r²SCAN relaxation (10 atoms, 192 k-points, 5 steps): 13 s on 16 vCPUs (AMD EPYC).", "Our DFT code, r²SCAN single point with band energies (10 atoms, 196 k-points, bands at 280 k-points): 16 s on 16 vCPUs (AMD EPYC).", "Our DFT code, r²SCAN single point with density of states (10 atoms, 75 k-points, 600-point k-mesh for the density of states): 11 s on 16 vCPUs (AMD EPYC).", "Our DFT code, r²SCAN+SOC single point with density of states (10 atoms, 75 k-points, 600-point k-mesh for the density of states): 52 s on 16 vCPUs (Intel Xeon).", "Together these used 70 vCPU-minutes."]}}